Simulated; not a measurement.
{"formula": "Cs2KMn3F12", "space_group": "C2/c", "property": "surface energy and band edges", "of": {"face": "(1 1 0)", "terminations": ["F, with F at 0.53 Å and 2 F at 0.95 Å beneath it as cut", "KF, with F at 0.64 Å beneath it as cut"]}, "method": {"name": "r²SCAN+U (U = 1.7 eV on Mn) on a slab", "program": "dft"}, "notes": ["The cut isn't flat, but goes round some atoms.", "The slab's two sides differ, so its energy and stress are their means, and any pair of numbers is in the order of the terminations.", "With a U, the d or f electrons at a face may have several states, and no other was sought.", "The slab is bare and stoichiometric. A learned potential (PET-OMat) chose its cut.", "The remaining notes are on the crystal's structure and ground state.", "In our tests on five chlorides and bromides, the gap in r²SCAN with a U was up to 1.5 eV too narrow. We have tested no fluoride, whose gap may be several eV too narrow.", "r²SCAN+U can choose the wrong magnetic order, or give one to a crystal that really has none."], "caution": "Some of these results are doubtful; see the notes after them.", "structure": {"cell": {"a": 13.145, "b": 7.61, "c": 12.611, "beta": 108.52}, "sites": [["Cs", "8f", 0.1912, 0.2135, 0.3244], ["K", "4e", 0, 0.7266, 0.25], ["Mn", "4a", 0, 0, 0], ["Mn", "4b", 0, 0.5, 0], ["Mn", "4c", 0.25, 0.25, 0], ["F", "8f", 0.0116, 0.0318, 0.146], ["F", "8f", 0.0519, 0.2327, 0.533], ["F", "8f", 0.0718, 0.4621, 0.1479], ["F", "8f", 0.1246, 0.4474, 0.9616], ["F", "8f", 0.164, 0.0773, 0.0354], ["F", "8f", 0.2015, 0.1842, 0.8526]], "relaxed_in": "r²SCAN+U (U = 1.7 eV on Mn)", "starting_structure": "a calculated one from the Materials Project", "slab": {"atoms": 108, "thickness_A": 19.5, "surface_cell": {"a": 7.59, "b": 12.61, "gamma": 106.0}}}, "values": {"mean_surface_energy_J_per_m2": null, "ionisation_energy_eV": null, "electron_affinity_eV": null}, "ground_state": {"method": "r²SCAN+U", "program": "dft", "energy_above_hull_meV_per_atom": 0, "magnetic_order": "ferromagnetic", "kind_of_order_is_decided_in_this_method": false}, "notes_on_the_results": {"notes": ["Those differ slightly, which adds to the error of any difference between the runs, and can by itself fail a check.", "As cut, the slab has an electric field inside, from a polar cut or from charge that passes between its sides, and it wasn't relaxed. Another termination of this face needn't have one. Such a field tilts a slab's levels, and makes its energy depend on its thickness. So its figures are unreliable, and none is given as a value.", "The cut breaks 15.2 Cs–F (2.96 to 3.65 Å), 5.4 K–F (2.64 to 2.96 Å) and 4.3 Mn–F (2.14 to 2.17 Å) bonds per nm², for the two new faces together.", "The remaining notes are on the crystal's structure and ground state.", "The magnetic order is undecided, since the lowest states are too close to rank with confidence."], "on_the_method": {"known_error": "None applies, since it gives no value."}}, "run_times": {"this_property": ["The learned potential PET-OMat, first guess at the structure, which DFT may not use (36 atoms): 9 s on 4 vCPUs (AMD EPYC).", "The learned potential PET-OMat, screening and relaxations of candidate slabs, 5 runs: from 1.8 min (at most 96 atoms, 1 face) to 6.0 min (at most 200 atoms, 7 faces) on 16 vCPUs, summing to 19 min.", "r²SCAN+U single point, 22 runs (spin-polarised): from 13 s (36 atoms, 24 k-points) to 11 min (144 atoms, 6 k-points, cell with vacuum) on 16 vCPUs, summing to 61 min.", "r²SCAN+U single point, 5 runs (108 atoms, spin-polarised, cell with vacuum): from 16 min to 34 min (both of those: 40 k-points) on 32 vCPUs (Intel Xeon), summing to 1.8 h.", "r²SCAN+U relaxation in a fixed cell, 6 runs (spin-polarised): from 74 s (36 atoms, 30 k-points, 5 steps) to 18 min (108 atoms, 6 k-points, cell with vacuum, 7 steps) on 16 vCPUs, summing to 31 min.", "r²SCAN+U single point with band energies, 3 runs (spin-polarised): from 16 s (36 atoms, 15 k-points, bands at 1 k-point) to 12 min (144 atoms, 6 k-points, bands at 17 k-points, cell with vacuum) on 16 vCPUs, summing to 18 min.", "HSE06 single point with band energies (36 atoms, 15 k-points, bands at 2 k-points, spin-polarised): 74 s on 32 vCPUs (Intel Xeon).", "HSE06 single point, 2 runs (72 atoms, 2 k-points, spin-polarised, cell with vacuum): 37 to 54 min each on 32 vCPUs (Intel Xeon).", "r²SCAN+U single point (72 atoms, 9 k-points, spin-polarised, cell with vacuum): 7.8 min on 16 vCPUs (AMD EPYC).", "r²SCAN+U single point (72 atoms, 64 k-points, spin-polarised, cell with vacuum): 47 min on 32 vCPUs (Intel Xeon).", "Together these used 169 vCPU-hours.", "These runs were for 8 cuts of its faces together."]}}